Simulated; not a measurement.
{"formula": "Cs3As2Br9", "space_group": "P-3m1", "property": "electric field gradients and quadrupole couplings", "method": {"name": "r²SCAN+rVV10", "program": "dft", "known_error": "In our tests on 74 crystals, 83 quadrupole couplings of various elements lay typically 10% from the measured ones, and within 25% four times in five, though small ones can be far off."}, "notes": ["The gradients are for atoms at rest. Vzz is the tensor's principal value of largest size. A coupling is the size of eQVzz/h, for the isotope's tabulated quadrupole moment Q (Stone, IAEA, INDC(NDS)-0833, 2021). A site's number counts its element's sites in the structure's order.", "The remaining notes are on the crystal's structure and ground state.", "The gap of a halide in r²SCAN+rVV10 is typically 25 to 35% too narrow, by our tests."], "values": {"sites": {"Cs1": {"Vzz_1e21_V_per_m2": 1.73, "asymmetry": 0.0, "isotope": "133Cs", "quadrupole_coupling_size_MHz": 0.144, "highest_NQR_line_MHz": 0.031}, "Cs2": {"Vzz_1e21_V_per_m2": -0.84, "asymmetry": 0.0, "isotope": "133Cs", "quadrupole_coupling_size_MHz": 0.07, "highest_NQR_line_MHz": 0.015}, "As": {"Vzz_1e21_V_per_m2": -3.01, "asymmetry": 0.0, "isotope": "75As", "quadrupole_coupling_size_MHz": 22.7, "highest_NQR_line_MHz": 11.3}, "Br1": {"Vzz_1e21_V_per_m2": 32.4, "asymmetry": 0.01, "Vzz_axis": "towards a neighbouring As", "isotope": "79Br", "quadrupole_coupling_size_MHz": 242, "highest_NQR_line_MHz": 121}, "Br2": {"Vzz_1e21_V_per_m2": 41.4, "asymmetry": 0.01, "Vzz_axis": "towards a neighbouring As", "isotope": "79Br", "quadrupole_coupling_size_MHz": 309, "highest_NQR_line_MHz": 154}}}, "structure": {"cell": {"a": 7.634, "c": 9.359}, "sites": [["Cs", "1a", 0, 0, 0], ["Cs", "2d", "1/3", "2/3", 0.3245], ["As", "2d", "1/3", "2/3", 0.8114], ["Br", "3e", 0.5, 0, 0], ["Br", "6i", 0.1735, 0.8265, 0.6674]], "relaxed_in": "r²SCAN+rVV10", "starting_structure": "a calculated one from the Open Quantum Materials Database"}, "ground_state": {"method": "r²SCAN+rVV10", "program": "dft", "energy_above_hull_meV_per_atom": 0, "magnetic_order": "none"}, "notes_on_the_results": {"notes": ["By Löwdin's projections, Br1's p orbital along the axis of Vzz holds 1.59 electrons, and the two across it 1.88 each on average; Br2's p orbital along the axis of Vzz holds 1.49 electrons, and the two across it 1.88 each on average. These counts move charge from anions to cations, so they compare only between sites with like neighbours, and to about 0.03 electron. In our tests such counts followed large changes of a gradient, but not always those of about 10%.", "The remaining notes are on the crystal's structure and ground state.", "The crystal's relaxation began in space group P321 with 14 atoms in the primitive cell, and ended within 0.03 Å of the higher symmetry of space group P-3m1."]}, "run_times": {"this_property": ["r²SCAN+rVV10 single point with electric field gradients (14 atoms, 100 k-points): 32 s on 4 vCPUs (Intel Xeon).", "r²SCAN+rVV10 single point (14 atoms, 100 k-points): 42 s on 4 vCPUs (Intel Xeon).", "Together these used 4.9 vCPU-minutes."]}}